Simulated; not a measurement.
{"formula": "Ba2Si3", "space_group": "Cmcm", "property": "Bader charges", "method": {"name": "r²SCAN, with Bader's analysis of the density", "program": "our DFT code", "known_error": "In our tests on over 100 crystals, our DFT code's and VASP's mean charges of an element differed by 0.01 e in the median, and by about 0.3 e at most, in perchlorates, where our DFT code's match a calculation with all the electrons."}, "notes": ["Sites are numbered by element in the order of the structure's list, and are given only where an element's atoms differ by 0.05 e or more.", "A Bader charge is not an oxidation state: in a salt it's usually smaller, and in an alloy it also counts how the atoms share the space.", "Our own script averages the atoms' charges, and gives any maximum of the density on a bond between two like atoms of a non-metal or metalloid to those atoms.", "Electrons between the atoms, as in an electride, count as an atom's unless the density has a maximum there."], "values": {"mean_charges_e": {"Ba": 1.1, "Si": -0.73}, "charges_of_unlike_sites_e": {"Ba1": 1.14, "Ba2": 1.06, "Si1": -0.69, "Si2": -0.59, "Si3": -0.92}, "mean_basin_volumes_Å3": {"Ba": 29.2, "Si": 26.4}}, "structure": {"cell": {"a": 5.125, "b": 26.186, "c": 4.101}, "sites": [["Ba", "4c", 0, 0.0693, 0.25], ["Ba", "4c", 0, 0.7989, 0.25], ["Si", "4c", 0, 0.3862, 0.25], ["Si", "4c", 0, 0.4776, 0.25], ["Si", "4c", 0, 0.6633, 0.25]], "relaxed_in": "r²SCAN", "starting_structure": "a calculated one from the Alexandria database"}, "ground_state": {"method": "r²SCAN", "program": "our DFT code", "energy_above_hull_meV_per_atom": 24, "magnetic_order": "none"}, "run_times": {"this_property": ["Our DFT code, r²SCAN single point with Bader charges (10 atoms, 320 k-points): 21 s on 4 vCPUs (AMD EPYC)."]}}